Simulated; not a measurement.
{"formula": "CsRbPdBr4", "space_group": "Pmmm", "property": "band gap", "method": {"name": "HSE06, without phonons or spin–orbit coupling, but for the values that name the coupling", "program": "dft", "known_error": "In our tests on nine compounds of Pd, Pt or Ir without moments, none an oxide, fluoride or chloride, HSE06 missed the measured gap by 0.3 eV on average, either way."}, "notes": ["The change that spin–orbit coupling makes to the gap is from HSE06 made self-consistent with it.", "Coordinates of k are in the reciprocal axes of the conventional cell."], "structure": {"cell": {"a": 4.602, "b": 7.464, "c": 7.821}, "sites": [["Cs", "1a", 0, 0, 0], ["Rb", "1g", 0, 0.5, 0.5], ["Pd", "1d", 0.5, 0, 0.5], ["Br", "4v", 0.5, 0.2345, 0.2791]], "relaxed_in": "r²SCAN+rVV10", "starting_structure": "a calculated one from the Open Quantum Materials Database"}, "values": {"band_gap_eV": 2.72, "gap_type": "direct", "valence_top_at": "zone-boundary point k = (0, 0.5, 0.5)", "conduction_bottom_at": "zone-boundary point k = (0, 0.5, 0.5)", "least_direct_gap_eV": 2.72, "band_gap_with_spin_orbit_eV": 2.62, "least_direct_gap_with_spin_orbit_eV": 2.62}, "ground_state": {"method": "r²SCAN+rVV10", "program": "dft", "energy_above_hull_meV_per_atom": 16, "band_gap_eV": 1.55, "magnetic_order": "none"}, "run_times": {"this_property": ["HSE06 single point with band energies, 3 runs (7 atoms): from 9 s (45 k-points, bands at 1 k-point) to 30 s (45 k-points, bands at 7 k-points) on 16 vCPUs, summing to 49 s.", "r²SCAN+SOC single point with band energies (7 atoms, 24 k-points, with a search for the band edges over many further k-points): 9 s on 16 vCPUs (Intel Xeon).", "HSE06+SOC single point with band energies (7 atoms, 24 k-points, bands at 1 k-point): 64 s on 16 vCPUs (Intel Xeon).", "r²SCAN single point, 2 runs (7 atoms): 7 s (45 k-points) and 22 s (144 k-points) on 4 vCPUs (Intel Xeon).", "r²SCAN single point with band energies, 2 runs (7 atoms, 45 k-points): 12 s (bands at 4 k-points) and 14 s (bands at 50 k-points) on 4 vCPUs (Intel Xeon).", "Together these used 36 vCPU-minutes."]}}